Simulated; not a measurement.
{"formula": "HgPd4F12", "space_group": "I4/mmm", "property": "band gap", "method": {"name": "HSE06, without phonons or spin–orbit coupling", "program": "dft", "known_error": "In our one test on a magnet of a 4d or 5d metal HSE06's gap was about 2 eV wider than the measured one, and in 44 magnetic insulators of 3d metals it missed by 0.7 eV on average."}, "notes": ["HSE06's band edges were sought on its k-mesh, at points where the ground state's bands lie at or near their edges, and where its own levels pointed to a narrower gap. So a place that symmetry doesn't fix is usually taken from those bands, and is only rough.", "HSE06 with spin–orbit coupling isn't set up here for magnets.", "Spin–orbit coupling, which is left out, may change this gap.", "Coordinates of k are in the reciprocal axes of the conventional cell.", "The remaining notes are on the crystal's structure and ground state.", "Without a U, r²SCAN can turn an insulating oxide or halide with moments into a metal.", "r²SCAN can give a metal moments that are too large, or that the real one lacks, and can choose the wrong order."], "caution": "Some of these results are doubtful; see the notes after them.", "structure": {"cell": {"a": 8.206, "c": 7.665}, "sites": [["Hg", "2a", 0, 0, 0], ["Pd", "8f", 0.25, 0.25, 0.25], ["F", "8h", 0.3028, 0.3028, 0], ["F", "16n", 0, 0.2375, 0.1853]], "relaxed_in": "r²SCAN", "starting_structure": "a calculated one from the Alexandria database"}, "values": {"band_gap_eV": 0.13, "gap_type": "indirect", "valence_top_at": "near k = (0.5, 0.5, 0.5)", "conduction_bottom_at": "near k = (0, 0, 0.5)", "least_direct_gap_eV": 0.4, "least_direct_gap_at": "zone-boundary point k = (0.5, 0, 0.5)", "band_gap_with_spin_orbit_eV": null}, "ground_state": {"method": "r²SCAN", "program": "dft", "energy_above_hull_meV_per_atom": 36, "band_gap_eV": 0.0, "band_gap_with_spin_orbit_eV": 0.0, "magnetic_order": "antiferromagnetic"}, "notes_on_the_results": {"notes": ["HSE06's state is the lower of two that were found with the d or f orbitals filled differently, by 2 meV per atom."]}, "run_times": {"this_property": ["HSE06 single point with band energies, 4 runs (17 atoms, 4×4×4 k-mesh, spin-polarised): from 60 s (bands at 2 k-points) to 4.5 min (bands at 8 k-points) on 16 vCPUs, summing to 12 min.", "PBEsol+U single point, 2 runs (17 atoms, 16 k-points, spin-polarised): 5 to 20 s each on 4 vCPUs.", "PBEsol+U search for the lowest filling of the orbitals (17 atoms, 16 k-points, spin-polarised, light settings): 4.0 min on 4 vCPUs (Intel Xeon).", "Together these used 3.6 vCPU-hours."]}}